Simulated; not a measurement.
{"formula": "SrPb2CrF8", "space_group": "P-1", "property": "magnetocrystalline anisotropy and orbital moments", "method": {"name": "r²SCAN with spin–orbit coupling, in the projected form, by second variation", "program": "dft", "known_error": "Our tests hardly cover such a crystal, and so don't give its error. r²SCAN has no unique form for spins that can tilt. On 60 random magnets with small cells, in the DFT code but with older PAW data and coarser k-meshes, the spin–orbit part in its multicollinear form, which we trust less, differed from the projected form's by a median of 21%, and had the other sign for 6. In the projected form, second variation came within 10% of self-consistent runs for 56 of the 58 of those that had both."}, "notes": ["These values belong to the calculated collinear order, which may well not be the real one, and another order would have others.", "The anisotropy field is 2K/M, the magnetic hardness is √(K/μ₀M²), and the bound on the energy product is for a coercivity as large as that field.", "With so heavy an element, second variation can be a third off a self-consistent result.", "None of the insulators with first-row d³ or high-spin d⁵ ions that we set against measurement had a measured anisotropy over 0.3 meV per magnetic atom. Where the calculated one was larger, PBE and r²SCAN have differed by as much as a factor of two or three.", "The anisotropy is for 0 K, and includes the dipolar energy. We haven't tested the orbital moments against measurements.", "The remaining notes are on the crystal's structure and ground state.", "In our tests on five chlorides and bromides, the gap in r²SCAN with a U was up to 1.5 eV too narrow. We have tested no fluoride, whose gap may be several eV too narrow.", "With spin–orbit coupling a gap in r²SCAN+U is usually too narrow, so it needn't be nearer the real one than the gap without.", "r²SCAN+U can choose the wrong magnetic order, or give one to a crystal that really has none."], "caution": "Some of these results are doubtful; see the notes after them.", "structure": {"cell": {"a": 4.203, "b": 5.763, "c": 8.09, "alpha": 84.47, "beta": 86.52, "gamma": 86.14}, "sites": [["Sr", "1a", 0, 0, 0], ["Pb", "2i", 0.4776, 0.4811, 0.2555], ["Cr", "1b", 0, 0, 0.5], ["F", "2i", 0.0366, 0.323, 0.7777], ["F", "2i", 0.0216, 0.1627, 0.2741], ["F", "2i", 0.3801, 0.7857, 0.4564], ["F", "2i", 0.5007, 0.7502, 0.9985]], "relaxed_in": "r²SCAN+U (U = 1 eV on Cr)", "starting_structure": "a calculated one from the Alexandria database"}, "values": {"anisotropy_constant_MJ_per_m3": 0.36, "anisotropy_energy_meV_per_magnetic_atom": 0.44, "easy_axis": "[1 0.67 0.28]", "hard_axis": "[1 −0.15 −0.67]", "direction_is_clear_of_the_known_error": null, "anisotropy_field_T": 3.8, "magnetic_hardness_parameter": 2.82, "bound_on_the_energy_product_kJ_per_m3": 11, "spin_magnetisation_T": 0.24, "orbital_moments_μB": {"spins along [1 0.67 0.28]": {"Cr": -0.036}, "spins along [−0.77 1 −0.44]": {"Cr": -0.01}}}, "ground_state": {"method": "r²SCAN+U", "program": "dft", "energy_above_hull_meV_per_atom": 62, "magnetic_order": "ferromagnetic", "kind_of_order_is_decided_in_this_method": false}, "notes_on_the_results": {"notes": ["These values may be far off, even in sign, since it is an insulator whose Cr has 4 of one spin's d orbitals, and none of the other's, over 80% full.", "Spin–orbit coupling is added to the collinear state by second variation. In r²SCAN the spin moments within atomic spheres are Cr 3.05 μB. This calculation leaves out the U, so its moments and gap differ from the ground state's. Without spin–orbit coupling, and on a rough k-mesh, the gap is about 2.3 eV.", "The easiest direction comes out as [1 0.67 0.28]. Spins along [−0.77 1 −0.44] cost 0.44 meV per magnetic atom more, and along [1 −0.15 −0.67], the hardest, 0.46. The barrier between the first two is K = 0.363 MJ/m³.", "In meV per magnetic atom, the energy along [−0.77 1 −0.44] less that along [1 0.67 0.28] is made of +0.44 from spin–orbit coupling in second variation and +0.00 from the dipolar fields between the atoms (without a sample's shape). Half the change in each element's spin–orbit energy is Sr +0.00, Pb +0.02, Cr +0.43, F −0.01. That splits what two elements cause together equally between them, and would add up to the first part if second order were exact.", "Orbital moments are means over a site's atoms, projected on orthogonalised (Löwdin) atomic orbitals, in second variation, and positive where parallel to the atom's spin.", "The dipolar part is summed over the spin density of the run without spin–orbit coupling. It leaves out each atom's field on itself, taking an atom to be all the points that lie nearest to it. With touching spheres as the atoms, it would be +0.04 meV per magnetic atom, in place of +0.00.", "In its projected form, r²SCAN sees the spin density only along the direction that is being tested, so a tilt of the spins away from that direction has no exchange field.", "The finest k-mesh has 384 points, with a smearing of 0.05 eV. The directions are compared by their free energies at that smearing. The PAW data and the cutoff, of 627 eV, are the defaults of the DFT code.", "The remaining notes are on the crystal's structure and ground state.", "The magnetic order is undecided, since the lowest states are too close to rank with confidence."]}, "run_times": {"this_property": ["r²SCAN single point (12 atoms, 48 k-points, spin-polarised): 21 s on 4 vCPUs (Intel Xeon).", "NumPy and SciPy, dipolar sum over the spin density: 8 s on 4 vCPUs (Intel Xeon).", "r²SCAN single point with force-theorem magnetic anisotropy, continued from the converged state, 2 runs (12 atoms, 48 k-points, spin-polarised): 53 s and 3.3 min (384-point k-mesh for the non-self-consistent bands) on 4 vCPUs (Intel Xeon).", "Together these used 19 vCPU-minutes."]}}